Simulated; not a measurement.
{"material": "amorphous Si₈₃Zn₁₇ oxide", "family": "silicate glasses and oxynitrides", "design": {"base": "Si", "second": "Zn", "second_percent": 17, "third": null, "third_percent": 0, "fourth": null, "fourth_percent": 0, "nitrogen": 0}, "nominal_atomic_percent": {"O": 64.66, "Si": 29.33, "Zn": 6.01}, "method": "One cell of this glass, which learned potentials quenched from the melt and DFT then relaxed. One cell's values scatter about the glass's. Springs kept the hot anions from pairing. So fast a quench leaves more disorder than a real glass has, and the composition may really crystallise or unmix. VASP then calculated the cells in r²SCAN+rVV10 at one k-point, without spin. A cell counts as relaxed if no force is over 0.15 eV/Å. A learned potential proposes how the ions follow a strain or a field, and directions in which it slides are pinned. That can leave one cell's modulus a fifth too high. The moduli are Voigt's averages, an upper bound. Neighbours are counted within 1.32 times the cation's usual distance to its three nearest anions, and their means are over the cations. The mean bond length averages each kind of bond's median. The formation energy is from the elements' crystals and molecules, whose runs had their own cutoff and k-meshes, with no correction. The electrons' responses are plain r²SCAN's. The spectrum is of independent electrons on a finer mesh, with the empty bands raised by HSE06's shift. Tauc's line is fitted where α is 30,000 to 200,000 per cm, and no gap is given where it ends well below the cells' lowest transitions. The index is at 633 nm, from ε∞ in a finite field, with that spectrum's dispersion.", "check_against_measurements": {"summary": "Against measurements on dense films and bulk glasses of oxides and oxynitrides, this method's mean error, and its root-mean-square error in a change, were: density 1% low and 5% (45 cases); Young's modulus 18% low and 21% (29 cases); index 1% high and 3% (34 cases); dielectric constant κ 3% low and 37% (76 cases); Tauc gap 13% low and 23% (31 cases, and 1 with no value). Over amorphous materials of all sorts, they were 1% high and 2% for 50 bond lengths, and 1% high and 13% for 53 coordination numbers. No formation energy or thermal conductivity was compared.", "properties": {"density": {"bar": "met", "least_change_taken_as_resolved": "12%"}, "Young's modulus": {"bar": "missed, with an error in a change of 21% (23% among films), against a bar of 11% and 64% for predicting no change", "least_change_taken_as_resolved": "26%"}, "refractive index": {"bar": "missed, with an error in a change of 4.1% among films, against a bar of 3.5% and 19% for predicting no change", "least_change_taken_as_resolved": "7%"}, "dielectric constant κ": {"bar": "missed, with an error in a change of 37% (45% among films), against a bar of 15% and 90% for predicting no change", "least_change_taken_as_resolved": "57%"}, "Tauc gap": {"bar": "missed, with an error in a change of 23%, against a bar of 9% and 39% for predicting no change", "least_change_taken_as_resolved": "26%"}, "mean bond length": {"bar": "missed, with an error in a change of 2.7% among films, against a bar of 2% and 22% for predicting no change", "least_change_taken_as_resolved": "4%"}, "mean coordination number": {"bar": "missed, with an error in a change of 13% (15% among films), against a bar of 10% and 69% for predicting no change", "least_change_taken_as_resolved": "17%"}}}, "atoms_in_the_cell": {"O": 64, "Si": 29, "Zn": 6}, "density_g_per_cm3": 2.539, "youngs_modulus_gpa": 63.446, "mean_coordination": 3.943, "mean_bond_length_angstrom": 1.675, "formation_energy_ev_per_atom": -2.778, "static_dielectric_constant": 4.651, "refractive_index": 1.504, "tauc_gap_ev": 5.228, "bulk_modulus_gpa": 38.551, "shear_modulus_gpa": 25.882, "electronic_dielectric_constant": 2.235, "hse06_gap_between_levels_at_gamma_ev": 5.186, "failures": [], "structure_from_the_learned_potential": {"cubic_cell_side_angstrom": 11.387, "positions_angstrom": {"O": [[11.386, 1.368, 7.02], [4.619, 4.743, 2.697], [8.397, 8.814, 10.229], [2.15, 8.558, 3.434], [2.489, 2.666, 4.942], [1.849, 9.75, 6.389], [10.205, 7.251, 8.767], [1.186, 3.212, 8.525], [6.669, 4.397, 4.314], [9.1, 10.352, 3.237], [6.636, 3.16, 1.969], [4.856, 2.431, 3.798], [11.198, 4.464, 3.46], [11.282, 7.009, 3.333], [9.477, 3.607, 8.513], [2.133, 0.768, 8.392], [7.614, 6.245, 6.055], [4.406, 9.106, 10.981], [9.739, 5.876, 1.557], [8.546, 3.336, 0.138], [3.457, 6.935, 1.828], [2.828, 9.065, 8.785], [4.503, 2.012, 8.008], [2.395, 5.158, 9.706], [4.907, 4.361, 9.139], [4.363, 9.862, 4.835], [0.369, 8.913, 1.512], [6.759, 11.37, 3.353], [4.329, 9.372, 2.206], [4.071, 10.819, 7.298], [8.274, 1.033, 1.52], [9.855, 10.986, 5.69], [8.186, 6.177, 9.887], [9.302, 11.198, 10.723], [10.244, 10.767, 8.278], [7.697, 9.983, 1.114], [1.884, 2.961, 11.075], [4.085, 8.183, 6.722], [2.404, 10.415, 0.705], [4.951, 0.073, 0.757], [4.196, 0.157, 9.787], [5.82, 2.086, 10.309], [4.536, 7.445, 4.142], [9.039, 5.671, 4.092], [7.904, 8.084, 7.814], [1.998, 8.09, 10.959], [8.772, 1.426, 7.267], [9.131, 3.149, 2.7], [6.769, 10.998, 10.256], [4.172, 6.926, 9.646], [11.207, 4.477, 10.338], [8.53, 3.807, 6.046], [10.908, 1.829, 4.071], [2.119, 4.745, 1.571], [6.905, 3.081, 8.054], [4.324, 5.091, 0.156], [2.748, 2.363, 2.188], [9.033, 8.534, 5.338], [0.172, 2.746, 1.603], [11.202, 1.267, 9.683], [3.179, 0.399, 3.704], [0.309, 10.115, 10.505], [6.498, 8.54, 5.624], [11.28, 9.463, 4.13]], "Si": [[1.315, 4.013, 9.96], [3.748, 0.614, 8.316], [9.984, 0.399, 7.033], [0.836, 1.666, 8.421], [7.918, 11.04, 2.356], [0.539, 8.436, 3.06], [5.55, 2.901, 8.896], [5.5, 0.521, 10.655], [3.647, 8.064, 2.944], [8.402, 3.014, 7.451], [4.004, 10.121, 0.787], [10.278, 5.757, 3.039], [9.753, 9.8, 4.599], [8.68, 7.591, 9.176], [3.628, 5.35, 1.59], [10.71, 2.983, 3.005], [3.155, 9.43, 7.248], [10.613, 11.07, 9.829], [1.704, 3.189, 1.299], [8.011, 10.199, 10.936], [3.362, 8.258, 10.059], [1.234, 9.367, 0.223], [3.265, 2.023, 3.703], [7.967, 5.004, 5.08], [4.927, 8.472, 5.37], [8.117, 2.64, 1.56], [7.824, 7.848, 6.216], [3.981, 5.367, 9.992], [5.727, 3.68, 3.212]], "Zn": [[10.081, 5.41, 8.929], [8.737, 5.416, 0.121], [5.015, 11.131, 3.595], [2.421, 10.397, 4.761], [9.954, 2.901, 10.328], [0.823, 2.067, 5.313]]}}, "structure_relaxed_by_dft": {"cubic_cell_side_angstrom": 11.342, "positions_angstrom": {"O": [[11.325, 1.375, 6.98], [4.564, 4.711, 2.69], [8.4, 8.813, 10.171], [2.15, 8.516, 3.434], [2.464, 2.718, 4.909], [1.776, 9.716, 6.394], [10.209, 7.254, 8.718], [1.18, 3.228, 8.451], [6.62, 4.372, 4.308], [9.078, 10.319, 3.206], [6.598, 3.173, 1.951], [4.829, 2.391, 3.769], [11.168, 4.37, 3.476], [11.273, 6.933, 3.359], [9.472, 3.606, 8.467], [2.126, 0.782, 8.335], [7.588, 6.211, 6.025], [4.41, 9.102, 10.956], [9.768, 5.789, 1.548], [8.511, 3.323, 0.131], [3.45, 6.918, 1.814], [2.801, 9.069, 8.784], [4.496, 2.014, 7.954], [2.394, 5.175, 9.628], [4.896, 4.378, 9.07], [4.284, 9.787, 4.831], [0.356, 8.849, 1.524], [6.708, 11.269, 3.368], [4.343, 9.342, 2.223], [4.047, 10.768, 7.258], [8.169, 1.013, 1.498], [9.798, 10.942, 5.666], [8.184, 6.169, 9.85], [9.273, 11.187, 10.703], [10.221, 10.716, 8.26], [7.65, 9.916, 1.108], [1.914, 2.949, 10.983], [4.012, 8.126, 6.722], [2.398, 10.372, 0.752], [4.929, 0.115, 0.774], [4.174, 0.176, 9.75], [5.786, 2.119, 10.27], [4.525, 7.382, 4.144], [9.011, 5.614, 4.061], [7.889, 8.061, 7.78], [2.009, 8.05, 10.944], [8.728, 1.407, 7.266], [9.093, 3.076, 2.697], [6.744, 10.987, 10.218], [4.19, 6.936, 9.61], [11.181, 4.476, 10.293], [8.518, 3.763, 5.999], [10.944, 1.713, 3.971], [2.083, 4.73, 1.542], [6.894, 3.095, 8.018], [4.297, 5.073, 0.14], [2.721, 2.34, 2.159], [8.984, 8.49, 5.291], [0.151, 2.73, 1.523], [11.167, 1.281, 9.646], [3.115, 0.399, 3.726], [0.32, 10.087, 10.494], [6.444, 8.507, 5.636], [11.246, 9.414, 4.127]], "Si": [[1.329, 4.018, 9.887], [3.739, 0.619, 8.271], [9.942, 0.386, 7.015], [0.831, 1.677, 8.372], [7.86, 10.976, 2.349], [0.545, 8.371, 3.067], [5.533, 2.915, 8.845], [5.473, 0.554, 10.623], [3.654, 8.032, 2.947], [8.387, 3.003, 7.423], [4.005, 10.104, 0.818], [10.275, 5.681, 3.042], [9.712, 9.76, 4.572], [8.679, 7.579, 9.135], [3.596, 5.333, 1.572], [10.679, 2.904, 2.956], [3.097, 9.396, 7.233], [10.585, 11.039, 9.811], [1.694, 3.167, 1.251], [7.982, 10.179, 10.892], [3.364, 8.253, 10.037], [1.235, 9.324, 0.252], [3.223, 2.023, 3.686], [7.936, 4.965, 5.054], [4.875, 8.41, 5.381], [8.066, 2.623, 1.541], [7.787, 7.815, 6.19], [3.977, 5.375, 9.929], [5.683, 3.659, 3.2]], "Zn": [[10.099, 5.406, 8.867], [8.725, 5.409, 0.12], [4.962, 11.104, 3.655], [2.323, 10.339, 4.739], [9.928, 2.897, 10.295], [0.8, 2.107, 5.295]]}}, "run_times": ["melt and quench on the learned potential PET-MAD-S 1.6, 6 runs (99 atoms): 3,262 to 10,519 s each on 4 vCPUs (AMD EPYC, Intel Xeon).", "r²SCAN+rVV10 relaxation in VASP, 6 runs (99 atoms): 401 to 2,779 s each on 16 vCPUs (AMD EPYC, Intel Xeon).", "r²SCAN response to a field in VASP, 4 runs (99 atoms): 768 to 1,170 s each on 16 vCPUs (Intel Xeon).", "r²SCAN response to a field in VASP (again, by damped steps, as the Born charges had missed their sum rule), 2 runs (99 atoms): 854 to 1,179 s each on 16 vCPUs (AMD EPYC).", "r²SCAN+rVV10 force constants in VASP, 4 runs (99 atoms): 790 to 1,232 s each on 16 vCPUs (AMD EPYC, Intel Xeon).", "r²SCAN+rVV10 elastic constants in VASP, 6 runs (99 atoms): 1,498 to 4,752 s each on 16 vCPUs (AMD EPYC, Intel Xeon).", "HSE06 levels in VASP, 4 runs (99 atoms): 138 to 166 s each on 16 vCPUs (AMD EPYC, Intel Xeon).", "r²SCAN optical spectrum in VASP, 4 runs (99 atoms): 443 to 949 s each on 16 vCPUs (AMD EPYC, Intel Xeon)."]}